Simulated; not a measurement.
{"formula": "CaMn2Si4O12", "space_group": "P1", "property": "electronic permittivity and Born charges", "method": {"name": "HSE06 perturbation theory, with the ions held, on the structure from r²SCAN+U (U = 1.7 eV on Mn), in its magnetic order", "program": "dft", "known_error": "In our tests of HSE06 on 15 magnetic insulators, beside four in which it gave no value or didn't finish, the electronic permittivity was typically 6% from the measured one, and no crystal's mean error was much over 10%, except in two compounds of Eu, whose values were 20 and 51% too high."}, "notes": ["The indices and the reflectance, at normal incidence, hold well below the gap and above the vibrations, and the polarisability is by Clausius and Mossotti's relation. A single permittivity is a mean over directions, and the single index and the reflectance follow from the mean electronic permittivity. The principal indices are listed lowest first, and the birefringence is their spread.", "Tensors have x along a and y in the plane of a and b, and a Born tensor is that of the atom at its site's listed position, with a row for each direction of the field. An element's sites are numbered in the structure's order.", "The structure's stability wasn't tested in HSE06.", "The remaining notes are on the crystal's structure and ground state.", "In our tests on oxides, the gap in r²SCAN with a U missed measured ones by 0.5 eV on average, and was about as often too wide as too narrow.", "r²SCAN+U can choose the wrong magnetic order, or give one to a crystal that really has none.", "With a U, an order of the d orbitals can distort a crystal far more than it really does."], "caution": "Some of these results are doubtful; see the notes after them.", "values": {"electronic_permittivity": 3.23, "refractive_index": 1.8, "principal_refractive_indices": [1.725, 1.803, 1.863], "birefringence": 0.138, "reflectance_below_the_gap": 0.081, "electronic_polarisability_Å3_per_formula_unit": 22.0, "electronic_permittivity_tensor": [[3.03, 0.12, 0.09], [0.12, 3.41, 0.05], [0.09, 0.05, 3.26]], "born_charges_e": [{"site": "Ca1", "mean": 2.42, "tensor": [[2.3, 0.06, 0.03], [0.05, 2.47, 0.09], [0.07, 0.1, 2.5]]}, {"site": "Ca2", "mean": 2.42, "tensor": [[2.3, 0.06, 0.04], [0.06, 2.46, 0.13], [0.08, 0.1, 2.5]]}, {"site": "Mn1", "mean": 3.43, "tensor": [[3.17, 0.38, 0.23], [0.44, 3.83, 0.08], [0.26, 0.17, 3.3]]}, {"site": "Mn2", "mean": 3.41, "tensor": [[3.08, 0.31, 0.21], [0.35, 3.79, 0.04], [0.23, 0.1, 3.36]]}, {"site": "Mn3", "mean": 3.34, "tensor": [[2.97, 0.14, 0.16], [-0.1, 3.45, 0.3], [-0.07, 0.11, 3.59]]}, {"site": "Mn4", "mean": 3.33, "tensor": [[2.95, 0.12, 0.15], [-0.12, 3.42, 0.25], [-0.08, 0.04, 3.62]]}, {"site": "Si1", "mean": 3.48, "tensor": [[3.67, -0.27, 0.41], [0.39, 3.53, -0.12], [0.22, 0.26, 3.23]]}, {"site": "Si2", "mean": 3.47, "tensor": [[3.71, -0.29, 0.45], [0.39, 3.47, -0.09], [0.21, 0.22, 3.23]]}, {"site": "Si3", "mean": 3.51, "tensor": [[3.71, 0.09, 0.18], [0.65, 3.43, 0.39], [0.31, 0.58, 3.38]]}, {"site": "Si4", "mean": 3.52, "tensor": [[3.7, 0.1, 0.18], [0.65, 3.48, 0.37], [0.32, 0.62, 3.39]]}, {"site": "Si5", "mean": 3.58, "tensor": [[3.2, 0.12, -0.14], [-0.39, 4.05, -0.46], [0.5, -0.4, 3.49]]}, {"site": "Si6", "mean": 3.56, "tensor": [[3.18, 0.14, -0.15], [-0.4, 4.02, -0.4], [0.44, -0.38, 3.47]]}, {"site": "Si7", "mean": 3.63, "tensor": [[2.97, 0.19, -0.2], [0.03, 4.36, -0.13], [0.02, -0.24, 3.56]]}, {"site": "Si8", "mean": 3.62, "tensor": [[2.95, 0.19, -0.19], [0.02, 4.35, -0.07], [-0.03, -0.24, 3.56]]}, {"site": "O1", "mean": -1.9, "tensor": [[-1.75, 0.59, 0.46], [0.54, -2.31, -0.31], [0.51, -0.43, -1.65]]}, {"site": "O2", "mean": -1.9, "tensor": [[-1.78, 0.6, 0.45], [0.53, -2.28, -0.29], [0.49, -0.4, -1.63]]}, {"site": "O3", "mean": -1.92, "tensor": [[-1.22, -0.14, -0.24], [-0.17, -1.74, 0.04], [-0.34, -0.14, -2.81]]}, {"site": "O4", "mean": -1.91, "tensor": [[-1.23, -0.14, -0.25], [-0.17, -1.72, 0.02], [-0.33, -0.13, -2.8]]}, {"site": "O5", "mean": -1.94, "tensor": [[-2.67, 0.13, -0.37], [-0.05, -1.55, -0.28], [-0.4, -0.24, -1.6]]}, {"site": "O6", "mean": -1.95, "tensor": [[-2.67, 0.13, -0.38], [0, -1.58, -0.3], [-0.38, -0.26, -1.6]]}, {"site": "O7", "mean": -1.88, "tensor": [[-2.93, 0.22, -0.33], [-0.12, -1.28, 0.05], [-0.37, 0.11, -1.41]]}, {"site": "O8", "mean": -1.89, "tensor": [[-3.01, 0.23, -0.34], [-0.19, -1.25, 0.07], [-0.41, 0.13, -1.41]]}, {"site": "O9", "mean": -1.85, "tensor": [[-1.51, -0.13, -0.12], [-0.16, -1.29, -0.13], [-0.31, -0.18, -2.76]]}, {"site": "O10", "mean": -1.86, "tensor": [[-1.49, -0.13, -0.13], [-0.16, -1.3, -0.1], [-0.32, -0.19, -2.78]]}, {"site": "O11", "mean": -1.95, "tensor": [[-2.06, 0.54, 0.31], [0.5, -2.28, -0.55], [0.21, -0.59, -1.49]]}, {"site": "O12", "mean": -1.95, "tensor": [[-2.05, 0.54, 0.31], [0.5, -2.28, -0.56], [0.24, -0.62, -1.52]]}, {"site": "O13", "mean": -1.98, "tensor": [[-2.1, -0.46, 0.05], [-0.47, -2.55, -0.66], [0.03, -0.7, -1.28]]}, {"site": "O14", "mean": -1.99, "tensor": [[-2.14, -0.42, 0.07], [-0.41, -2.56, -0.69], [0.07, -0.65, -1.28]]}, {"site": "O15", "mean": -2.02, "tensor": [[-1.31, 0.03, -0.02], [0.24, -2.74, 1.46], [-0.25, 1.04, -2.01]]}, {"site": "O16", "mean": -2.01, "tensor": [[-1.35, -0.02, 0.02], [0.24, -2.72, 1.42], [-0.24, 0.97, -1.95]]}, {"site": "O17", "mean": -1.94, "tensor": [[-1.68, -0.57, -0.12], [-0.47, -2.1, -0.1], [-0.07, 0.12, -2.03]]}, {"site": "O18", "mean": -1.95, "tensor": [[-1.71, -0.55, -0.15], [-0.48, -2.14, -0.14], [-0.07, 0.09, -2.01]]}, {"site": "O19", "mean": -1.92, "tensor": [[-1.35, -0.64, -0.08], [-0.66, -2.07, -0.09], [0, 0.19, -2.34]]}, {"site": "O20", "mean": -1.9, "tensor": [[-1.34, -0.63, -0.06], [-0.62, -2.04, 0], [0.02, 0.22, -2.33]]}, {"site": "O21", "mean": -2.01, "tensor": [[-1.22, 0.11, -0.14], [0.29, -2.72, 0.86], [-0.24, 0.72, -2.07]]}, {"site": "O22", "mean": -2.02, "tensor": [[-1.21, 0.11, -0.14], [0.29, -2.72, 0.88], [-0.24, 0.78, -2.13]]}, {"site": "O23", "mean": -2.05, "tensor": [[-2.02, -0.39, -0.09], [-0.54, -2.46, -0.5], [-0.06, -0.46, -1.65]]}, {"site": "O24", "mean": -2.04, "tensor": [[-2.04, -0.38, -0.08], [-0.48, -2.43, -0.48], [-0.03, -0.42, -1.64]]}]}, "structure": {"cell": {"a": 6.763, "b": 7.333, "c": 9.179, "alpha": 102.04, "beta": 101.83, "gamma": 95.33}, "sites": [["Ca", "1a", 0, 0, 0], ["Ca", "1a", 0.002, 0.4996, 0.4997], ["Mn", "1a", 0.5767, 0.2062, 0.7963], ["Mn", "1a", 0.5775, 0.7065, 0.2982], ["Mn", "1a", 0.7794, 0.3522, 0.1401], ["Mn", "1a", 0.7804, 0.8522, 0.6395], ["Si", "1a", 0.0735, 0.737, 0.2396], ["Si", "1a", 0.0749, 0.2375, 0.7405], ["Si", "1a", 0.3101, 0.3167, 0.2074], ["Si", "1a", 0.3111, 0.8163, 0.7081], ["Si", "1a", 0.4882, 0.9674, 0.0495], ["Si", "1a", 0.4885, 0.4673, 0.5479], ["Si", "1a", 0.8925, 0.5745, 0.8908], ["Si", "1a", 0.8939, 0.075, 0.3923], ["O", "1a", 0.0184, 0.9544, 0.2806], ["O", "1a", 0.0201, 0.4551, 0.7808], ["O", "1a", 0.0443, 0.6987, 0.0522], ["O", "1a", 0.0473, 0.1983, 0.5532], ["O", "1a", 0.0793, 0.3118, 0.1182], ["O", "1a", 0.0804, 0.811, 0.619], ["O", "1a", 0.292, 0.7185, 0.3291], ["O", "1a", 0.2939, 0.2191, 0.8299], ["O", "1a", 0.3213, 0.3564, 0.3919], ["O", "1a", 0.3232, 0.8557, 0.8926], ["O", "1a", 0.3528, 0.0969, 0.1467], ["O", "1a", 0.355, 0.597, 0.6468], ["O", "1a", 0.4943, 0.9548, 0.6796], ["O", "1a", 0.4947, 0.4539, 0.1796], ["O", "1a", 0.5986, 0.8266, 0.137], ["O", "1a", 0.6016, 0.3273, 0.6342], ["O", "1a", 0.6584, 0.6105, 0.501], ["O", "1a", 0.6598, 0.1097, 0.0039], ["O", "1a", 0.7305, 0.4328, 0.9403], ["O", "1a", 0.7325, 0.9331, 0.4427], ["O", "1a", 0.8039, 0.2385, 0.3166], ["O", "1a", 0.8036, 0.7386, 0.8144], ["O", "1a", 0.8913, 0.5957, 0.2711], ["O", "1a", 0.8919, 0.097, 0.7719]], "relaxed_in": "r²SCAN+U (U = 1.7 eV on Mn)", "starting_structure": "a calculated one from the Alexandria database"}, "ground_state": {"method": "r²SCAN+U", "program": "dft", "energy_above_hull_meV_per_atom": 51, "magnetic_order": "antiferromagnetic"}, "notes_on_the_results": {"notes": ["Where the gap without exact exchange is narrow or closed, as it is here, HSE06's electronic permittivity can be far off.", "The remaining notes are on the crystal's structure and ground state.", "The crystal's relaxation began in space group C2 with 19 atoms in the primitive cell, and didn't keep that symmetry."]}, "run_times": {"this_property": ["HSE06 single point (76 atoms, 12 k-points, spin-polarised): 2.8 h on 16 vCPUs (Intel Xeon).", "HSE06 DFPT permittivity and Born charges with their ground state (76 atoms, 12 k-points, further k-points of its own for the field's response, spin-polarised): 49 min on 32 vCPUs (Intel Xeon).", "Together these used 71 vCPU-hours."]}}